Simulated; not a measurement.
{"formula": "LiLa2NbO6", "space_group": "P2_1/c", "property": "electric field gradients and quadrupole couplings", "method": {"name": "r²SCAN", "program": "dft", "known_error": "In our tests on 74 crystals, 83 quadrupole couplings of various elements lay typically 10% from the measured ones, and within 25% four times in five, though small ones can be far off."}, "notes": ["The gradients are for atoms at rest. Vzz is the tensor's principal value of largest size. A coupling is the size of eQVzz/h, for the isotope's tabulated quadrupole moment Q (Stone, IAEA, INDC(NDS)-0833, 2021). A site's number counts its element's sites in the structure's order.", "The remaining notes are on the crystal's structure and ground state.", "In a wide-gap oxide of Ti, V, Nb, Ta, Mo or W, the gap in r²SCAN is typically 0 to 15% below the measured edge of absorption, by our tests."], "caution": "Some of these results are doubtful; see the notes after them.", "structure": {"cell": {"a": 5.62, "b": 5.776, "c": 9.712, "beta": 125.07}, "sites": [["Li", "2a", 0, 0, 0], ["La", "4e", 0.238, 0.0509, 0.7482], ["Nb", "2d", 0.5, 0, 0.5], ["O", "4e", 0.1677, 0.1901, 0.454], ["O", "4e", 0.2603, 0.7156, 0.4482], ["O", "4e", 0.3531, 0.0311, 0.2596]], "relaxed_in": "r²SCAN", "starting_structure": "a calculated one from the Open Quantum Materials Database"}, "values": {"sites": {"Li": {"Vzz_1e21_V_per_m2": -0.042, "asymmetry": 0.39, "isotope": "7Li", "quadrupole_coupling_size_MHz": 0.041, "highest_NQR_line_MHz": 0.021}, "La": {"Vzz_1e21_V_per_m2": -11.4, "asymmetry": 0.28, "isotope": "139La", "quadrupole_coupling_size_MHz": 57.0, "highest_NQR_line_MHz": 12.1}, "Nb": {"Vzz_1e21_V_per_m2": -1.57, "asymmetry": 0.94, "Vzz_axis": "at 30° to its shortest bond (to O)", "isotope": "93Nb", "quadrupole_coupling_size_MHz": 12.1, "highest_NQR_line_MHz": 1.87}, "O1": {"Vzz_1e21_V_per_m2": 2.13, "asymmetry": 0.51, "isotope": "17O", "quadrupole_coupling_size_MHz": 1.32, "highest_NQR_line_MHz": 0.379}, "O2": {"Vzz_1e21_V_per_m2": 1.95, "asymmetry": 0.19, "isotope": "17O", "quadrupole_coupling_size_MHz": 1.21, "highest_NQR_line_MHz": 0.36}, "O3": {"Vzz_1e21_V_per_m2": 1.11, "asymmetry": 0.88, "isotope": "17O", "quadrupole_coupling_size_MHz": 0.684, "highest_NQR_line_MHz": 0.185}}}, "ground_state": {"method": "r²SCAN", "program": "dft", "energy_above_hull_meV_per_atom": 5, "magnetic_order": "none"}, "notes_on_the_results": {"notes": ["By Löwdin's projections, Nb's d orbitals hold 3.10 electrons, and dxy + dx²−y² − (dxz + dyz)/2 − dz² is −0.02, with z along the axis of Vzz. These counts move charge from anions to cations, so they compare only between sites with like neighbours, and to about 0.03 electron. A positive imbalance makes Vzz more positive, but uneven p orbitals, which aren't counted, often outweigh it.", "Where the asymmetry is near 1, Vzz's sign and axis say little."]}, "run_times": {"this_property": ["r²SCAN single point with electric field gradients (20 atoms, 150 k-points): 13 s on 16 vCPUs (AMD EPYC).", "r²SCAN single point (20 atoms, 150 k-points): 11 s on 16 vCPUs (AMD EPYC).", "Together these used 6.4 vCPU-minutes."]}}